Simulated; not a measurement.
{"step": "AlHCl* → AlH* + Cl*", "face": "CoAl(110)", "about": "Part of a network of reactions for the thermal atomic layer deposition of CoAl on itself. The slab was cut from the crystal at rev-vdW-DF2's lattice (a = 2.839 Å), and is 6.2 Å thick, with its lowest 50% of atoms held and Al and Co outermost. It's the face that NiAl and RhAl have lowest in rev-vdW-DF2, and its surface energy is 5% above that of CoAl's own lowest, (210), at the middle of the film's range of chemical potentials. In rev-vdW-DF2's tests of this slab with Cl, CO and an adatom, a finer k-mesh than the energies' moved an energy of adsorption by up to 0.02 eV (0.8%), a wider cell (where the site was the same) by 0.006 eV (0.3%), and more held layers by 0.04 eV (1.9%), where the percentages are of those energies' mean size. The clean slab has no moment in rev-vdW-DF2, but r²SCAN+rVV10 has a magnetic state that is 41 meV an atom lower, which isn't used.", "method": "Plane-wave PAW DFT in our DFT code. rev-vdW-DF2 made the structures and vibrations, from starts that learned potentials proposed, and r²SCAN+rVV10, optB88-vdW and RPBE are single points on those structures. optB88-vdW is close kin to rev-vdW-DF2, so their agreement shows little, and RPBE has no dispersion, so it binds large fragments too weakly. A star marks what is adsorbed. Each fragment is alone in its cell on a clean face, where a film that grows is crowded and rough. Energies are electronic, with no zero-point energy unless they say so. The slab is Al32Co32, with its lowest 32 atoms held, in a cell of 0.91 nm² by 22.5 Å, with a dipole correction. Its k-mesh is 2×2 shifted for structures and 3×3 shifted for energies, which are extrapolated from a Gaussian smearing of 0.2 eV. Each energy had a search for lower electronic states. rev-vdW-DF2's also tested for a magnet, and the other methods have spin only where it found one. Wavenumbers are with the slab held still, so by the reduced mass the stretch of a bond to one of its atoms is too low, by up to about half where that atom is much the lighter. Reactants and products are each at their lowest found, and apart, from runs that aren't among those timed here. Atoms count as bonded within 1.22 times the sum of their covalent radii plus 0.1 Å, and hollows of different stacking aren't told apart.", "search": "The learned potential PET-MAD began 18 scans and 40 guesses with the bonds half made, and refined the lowest, which it also tried at 24 other places. Another learned potential climbed from 32 copies of the lowest tops. DFT tried 3 of the lowest paths, and a lower one may exist. Moves between sites and conformers are taken to be faster than the step. One calculator jumped between all these structures, which is the likely cause of any warning on its trajectory's energy.", "known_errors": ["Against 15 barriers of small molecules on Ru, Rh, Ir and NiAl, derived from measurements (three are those of functionals that match molecular beams, one of them RPBE), the mean absolute error was 0.41 eV (46% of the mean size) in rev-vdW-DF2, 0.50 (55%) in r²SCAN+rVV10, 0.35 (39%) in optB88-vdW and 0.16 (18%) in RPBE. On average rev-vdW-DF2 put the 7 from the gas 0.56 eV (77%) too low, the 5 splittings on the surface 0.29 eV (31%) too low and the 3 recombinations 0.28 eV (22%) too high. In rev-vdW-DF2, 29 differences between them of over 0.2 eV (0.87 on average) were 58% off, and 86% had the right sign. So rev-vdW-DF2 missed our pass mark (0.2 eV and 25%, with differences under 50% off and 85% right in sign). RPBE met it. Trends between faces are barely tested. No measured case had a halogen, a precursor or a large ligand, or was on Mo or a silicide.", "In all 26 whole reactions that were checked against tabulated enthalpies (of metal halides, carbonyls and RuO₄), all four methods put the way from the gaseous precursor to the film too far uphill, by a mean 1.6 to 1.9 eV a molecule (47% to 57% of the mean size). Their spread doesn't show this error, and how it's shared among the steps is unknown.", "A random 162 steps were searched again on PET-MAD alone, about three times as hard and from another seed. In rev-vdW-DF2 its top was over 0.1 eV lower (about 14% of a typical barrier) in 24, and that much higher in 11. Only 10 of the lower ones were converged saddles that lead to the products, and those were at most 0.5 eV lower.", "As a test of the program alone, VASP made r²SCAN+rVV10 single points on the same structures for 1099 steps of smaller fragments without spin. Its barriers differed from our DFT code's by a mean 0.004 eV (0.6% of their mean size), and by at most 0.03."], "outcome": "The top is a saddle that was converged on DFT's forces, with a negative curvature along its mode. DFT relaxations from its two sides gave the structures before and after it. Those could stop at 0.05 eV/Å, so either may be a shelf and no true minimum.", "top_above_the_reactants_eV": {"rev-vdW-DF2": 0.99, "r²SCAN+rVV10": 1.11, "optB88-vdW": 0.96, "RPBE": 1.2, "range": "0.24 eV, 23% of their mean size (0.15 eV without RPBE)"}, "reaction_energy_eV": {"rev-vdW-DF2": 0.59, "r²SCAN+rVV10": 0.64, "optB88-vdW": 0.59, "RPBE": 0.86, "range": "0.27 eV, 40% of their mean size (0.05 eV without RPBE)", "signs": "agree"}, "rates": {"about": "By transition-state theory, at kT/h over the highest in free energy of the top and the two sides, with no tunnelling, diffusion or count of equivalent paths. Where two fragments meet, a constant is per site, and is to be multiplied by both coverages. The adsorbate's atoms vibrate harmonically on a rigid slab, with imaginary modes and those under 50 cm⁻¹ raised to that, which understates the entropy of what is loosely bound.", "°C": [200, 300, 400], "forward": {"rev-vdW-DF2_zero_point_change_to_the_top_eV": -0.01, "rev-vdW-DF2_prefactor_over_the_top_at_300_°C_per_s": "1.8e+12", "log10_rate_constant_per_s": {"rev-vdW-DF2": [1.8, 3.6, 4.9], "r²SCAN+rVV10": [0.5, 2.6, 4.0], "optB88-vdW": [2.1, 3.9, 5.1], "RPBE": [-0.5, 1.8, 3.3], "range": [2.6, 2.1, 1.8], "range_without_RPBE": [1.6, 1.3, 1.1]}}, "backward": {"rev-vdW-DF2_zero_point_change_to_the_top_eV": -0.01, "rev-vdW-DF2_prefactor_over_the_top_at_300_°C_per_s": "5.7e+12", "log10_rate_constant_per_s": {"rev-vdW-DF2": [8.5, 9.3, 9.8], "r²SCAN+rVV10": [7.8, 8.7, 9.3], "optB88-vdW": [8.8, 9.5, 10.0], "RPBE": [9.1, 9.8, 10.2], "range": [1.3, 1.1, 0.9], "range_without_RPBE": [1.0, 0.8, 0.7]}}}, "in_rev-vdW-DF2": {"apart": {"AlHCl*": "Al to 2 Al and 2 Co; H to 1 Co", "AlH*": "Al to 2 Al and 2 Co", "Cl*": "Cl to 1 Al and 2 Co"}, "along_the_path": {"before": {"eV_against_the_top_on_the_structures_mesh": -0.09, "parting_Al1–Cl2_Å": 2.28, "bonded": "Al to 2 Al and 1 Co; Cl to 1 Co"}, "top": {"eV_against_the_top_on_the_structures_mesh": 0.0, "parting_Al1–Cl2_Å": 2.57, "bonded": "Al to 2 Al and 2 Co; Cl to 1 Al and 1 Co"}, "after": {"eV_against_the_top_on_the_structures_mesh": -0.25, "parting_Al1–Cl2_Å": 3.27, "bonded": "Al to 2 Al and 2 Co; Cl to 1 Al and 2 Co"}}, "at_the_top": {"bonds_to_the_slab_Å": {"Al1–Co(s)": [2.29, 2.56], "Al1–Al(s)": [2.8, 2.88], "Cl2–Co(s)": [2.34], "Cl2–Al(s)": [2.6]}, "own_bonds_Å": {"Al1–Cl2": 2.57, "Al1–H3": 1.59}, "bader_charge_e": 0.29, "bader_charges_e": {"Al1": 1.68, "Cl2": -0.72, "H3": -0.67}, "work_function_eV": {"clean": 5.0, "with_it": 5.03}, "d_band_centre_of_the_bonded_atoms_when_clean_eV": -0.72, "largest_move_of_a_slab_atom_Å": 0.16, "wavenumbers_cm-1": "71i 68 136 146 223 307 379 541 1881", "structure_Å": "Al1 0.00 0.00 1.84; Cl2 -1.97 -1.63 2.05; H3 0.25 -0.02 3.40; Al(s) -1.87 1.02 -0.10; Al(s) 1.50 -1.38 -0.08; Co(s) 0.60 0.95 -0.15; Co(s) -0.99 -1.41 -0.06; Al(s) -3.52 -1.31 -0.02"}}, "run_times": ["a search for a fragment's poses with the learned potential PET-MAD (67 atoms): 193 s on 16 vCPUs (AMD EPYC).", "a search for a step's saddles with the learned potential PET-MAD (67 atoms): 1,602 s on 16 vCPUs (AMD EPYC).", "rev-vdW-DF2 search for a saddle and its ends in our DFT code, with the learned potential PET-MAD choosing the steps, 2 runs (67 atoms): 251 to 320 s each on 16 vCPUs (AMD EPYC).", "rev-vdW-DF2 relaxation of a slab in our DFT code (64 atoms): 17 s on 16 vCPUs (AMD EPYC).", "rev-vdW-DF2 single point on a slab in our DFT code, with a search for lower electronic states, 3 runs (64 to 67 atoms): 11 to 321 s each on 16 vCPUs (AMD EPYC).", "r²SCAN+rVV10 single point on a slab in our DFT code, with a search for lower electronic states, 2 runs (64 to 67 atoms): 62 to 106 s each on 16 vCPUs (AMD EPYC).", "optB88-vdW single point on a slab in our DFT code, with a search for lower electronic states, 2 runs (64 to 67 atoms): 23 to 44 s each on 16 vCPUs (AMD EPYC).", "RPBE single point on a slab in our DFT code, with a search for lower electronic states, 2 runs (64 to 67 atoms): 15 to 34 s each on 16 vCPUs (AMD EPYC).", "searches for saddles and their ends with a learned potential, and not DFT (67 atoms): 15 s on one shared H100.", "rev-vdW-DF2 force constants of an adsorbate by finite differences in our DFT code (67 atoms): 158 s on 16 vCPUs (AMD EPYC)."]}